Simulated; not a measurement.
{"formula": "ZnIn2Te3Se", "space_group": "P1", "property": "surface energy and band edges", "of": {"face": "(1 1 1)", "terminations": ["InTe, with Te at 0.19 Å beneath it as cut", "Te, with ZnIn at 0.20 Å beneath it as cut"]}, "method": {"name": "r²SCAN+rVV10 on a slab", "program": "dft"}, "notes": ["The cut breaks 1.9 In–Se (2.63 Å), 1.9 In–Te (2.80 Å) and 1.9 Zn–Te (2.65 Å) bonds per nm², for the two new faces together.", "The slab's two sides differ, so its energy and stress are their means, and any pair of numbers is in the order of the terminations.", "The slab is bare and stoichiometric. A learned potential (PET-OMat) chose its cut.", "The values leave out spin–orbit coupling.", "The remaining notes are on the crystal's structure and ground state.", "The gap in r²SCAN+rVV10 is typically 20 to 30% too narrow, by our tests.", "With spin–orbit coupling a gap in r²SCAN+rVV10 is usually too narrow, so it needn't be nearer the real one than the gap without."], "caution": "Some of these results are doubtful; see the notes after them.", "structure": {"cell": {"a": 6.047, "b": 6.06, "c": 7.409, "alpha": 65.96, "beta": 65.98, "gamma": 89.43}, "sites": [["Zn", "1a", 0, 0, 0], ["In", "1a", 0.2355, 0.7572, 0.4841], ["In", "1a", 0.4818, 0.5195, 0.9975], ["Te", "1a", 0.393, 0.3567, 0.7263], ["Te", "1a", 0.6425, 0.1416, 0.2621], ["Te", "1a", 0.8585, 0.9348, 0.7283], ["Se", "1a", 0.0877, 0.6283, 0.247]], "relaxed_in": "r²SCAN+rVV10", "starting_structure": "a calculated one from the Open Quantum Materials Database", "slab": {"atoms": 42, "thickness_A": 25.8, "surface_cell": {"a": 7.42, "b": 7.42, "gamma": 70.1}}}, "values": {"mean_surface_energy_J_per_m2": null, "ionisation_energy_eV": null, "electron_affinity_eV": null}, "ground_state": {"method": "r²SCAN+rVV10", "program": "dft", "energy_above_hull_meV_per_atom": 9, "magnetic_order": "none"}, "notes_on_the_results": {"notes": ["As cut, the slab has an electric field inside, from a polar cut or from charge that passes between its sides, and it wasn't relaxed. Another termination of this face needn't have one. Such a field tilts a slab's levels, and makes its energy depend on its thickness. So its figures are unreliable, and none is given as a value."], "on_the_method": {"known_error": "None applies, since it gives no value."}}, "run_times": {"this_property": ["The learned potential PET-OMat, first guess at the structure, which DFT may not use (7 atoms): 9 s on 4 vCPUs (AMD EPYC).", "The learned potential PET-OMat, screening and relaxations of candidate slabs, 6 runs (at most 128 atoms): from 36 s (1 face) to 3.4 min (13 faces) on 16 vCPUs, summing to 7.4 min.", "r²SCAN+rVV10 single point, 31 runs: from 16 s (14 atoms, 32 k-points) to 6.9 min (56 atoms, 45 k-points, cell with vacuum) on 16 vCPUs, summing to 47 min.", "r²SCAN+rVV10 single point, 6 runs (7 atoms): from 10 s to 24 s (both of those: 60 k-points) on 4 vCPUs (Intel Xeon), summing to 98 s.", "r²SCAN+rVV10 relaxation in a fixed cell, 2 runs (6 k-points, cell with vacuum): 2.0 min (42 atoms, 7 steps) and 2.5 min (56 atoms, 8 steps) on 16 vCPUs (Intel Xeon).", "r²SCAN+rVV10 single point with band energies (56 atoms, 8 k-points, bands at 17 k-points, cell with vacuum): 3.3 min on 16 vCPUs (Intel Xeon).", "r²SCAN+rVV10 single point with band energies, 2 runs (7 atoms, bands at 1 k-point): 8 s (36 k-points) and 22 s (100 k-points) on 4 vCPUs (Intel Xeon).", "HSE06 single point with band energies (7 atoms, 100 k-points, bands at 3 k-points): 33 s on 32 vCPUs (AMD EPYC).", "HSE06 single point (42 atoms, 2 k-points, cell with vacuum): 71 s on 16 vCPUs (Intel Xeon).", "Together these used 17 vCPU-hours.", "These runs were for 10 cuts of its faces together."]}}